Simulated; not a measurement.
{"step": "Si–O + H₂ → Si–H + H–O", "site": "one of the stack's own Si–O bonds", "place": "2.1 Å into the amorphous SiO₂ from interface 1, amorphous InGaZnO₄ under amorphous SiO₂", "stack": "amorphous SiO₂ on amorphous InGaZnO₄ (model 2)", "series": ["the reactions of one bond (at Si168–O207, one of the stack's own Si–O bonds) in a stack of amorphous SiO₂ on amorphous InGaZnO₄ (model 2), by the reagent", "the step X–Y + H₂ → X–H + H–Y (X and Y are the bond's own atoms), at the bonds of one interface in a stack of amorphous SiO₂ on amorphous InGaZnO₄ (model 2), at interface 1, amorphous InGaZnO₄ under amorphous SiO₂"], "model": "The clean cell has 245 atoms and is 11.0 × 11.0 Å in the plane. It repeats 14 Å of amorphous InGaZnO₄ and 13 Å of amorphous SiO₂, with no vacuum. The periodic stack has 14 Å of amorphous InGaZnO₄ and 13 Å of amorphous SiO₂, with two abrupt interfaces and no hydrogen. Both glasses were melted and quenched together, with walls to keep their cations from mixing, on the learned potential NEP89, and then annealed on the learned potential PET-MAD, while a restraint kept the layers from polarising along the normal. This one was chosen from 8 that r²SCAN relaxed, by their energies, gaps, built-in fields and odd coordinations. r²SCAN aged it by keeping whichever of 280 local disturbances lowered it, and relaxed its atoms and its period at a fixed area. It is one model of many possible local structures.", "method": "Plane-wave PAW DFT in our DFT code, with waves that fade out about a cutoff of 510 eV and end at 561, the one k-point (¼, ¼, ¼) and 0.01 eV of Gaussian smearing. A model of springs sketched routes for this step, with its possible partners and the sides from which they meet. A learned potential followed those, and proposed 2 routes. The meta-GGA r²SCAN took a single point at each one's top, and relaxed the ends of each, with all atoms free in a fixed lattice. It ran a climbing-image nudged elastic band of five inner images on 2 of them, and the one with about the lowest top is given, with a preference for the named bonds and for low ends. The screened hybrid HSE06 then relaxed that route's ends and band again. The values in the double range-separated hybrid HISS are single points on HSE06's structures. The values in r²SCAN+rVV10 and the GGA RPBE are single points on r²SCAN's structures. The periodic images of each stage's fitted dipole are removed by this study's own model of layered dielectrics. Every functional's start, top and end were solved with a search for lower electronic states. This is one step at one site of one model, and another mechanism can be lower. The energies have no vibrations, tunnelling or temperature.", "known_errors": "Against 10 measured activation energies of H₂'s reaction with dangling bonds and of the H's loss, with zero-point terms, HSE06 was 0.35 eV off on average (16% of their size). That missed our marks, but beat predicting no change between like cases. The others' mean misses were: HISS 0.36 eV (17%), r²SCAN 0.39 eV (18%). At the Si and Ge of a channel, its barriers counted from H₂ in the gas were on average 0.33 eV too low (21%), and its energies to free an H atom 0.48 eV too high (18%). Some of the measured barriers count from H₂ dissolved in the oxide, which could move that first error by 0.1 eV (6%) either way. Those are all in Si, SiGe, SiC or SiO₂, and no other material's, passivant's or step's energy was checked. In 162 cases drawn at random, a wider search from another seed found a top over 0.1 eV lower in r²SCAN for 11, by up to 1.05 eV (65% of its barrier). In 124 cases, VASP's r²SCAN barrier on the same structures differed by 0.01 eV on average (0.9%).", "notes": ["In HSE06 and r²SCAN an atom over 5 Å away moves by over 0.4 Å between the ends, so the energies may include a change in the stack itself.", "In r²SCAN another route's start, with the reactants placed otherwise, lies 0.19 eV under this one's, so the barrier from there is that much higher."], "conventions": "The reaction energy is the end's less the start's. Each is this route's own local minimum, with the reactants or the products side by side, and their lowest form can lie well under it. Atoms keep their numbers in the clean stack, but for added ones and the site's own H, which follow those, and z runs across the layers. Each near atom is given in one periodic image, so a bond may cross the cell's edge. An IAO charge is an atom's charge in our DFT code's intrinsic atomic orbitals.", "bonds_in_HSE06": {"broken": ["In28–O207", "In34–O192", "Si168–O207", "H246–H247"], "formed": ["In28–H246", "In36–O192", "Si168–H246", "O207–H247"]}, "barrier_eV": {"HSE06": 2.45, "HISS": 2.59, "r²SCAN": 2.49, "r²SCAN+rVV10": 2.51, "RPBE": 2.23}, "reverse_barrier_eV": {"HSE06": 0.93, "HISS": 0.9, "r²SCAN": 0.95, "r²SCAN+rVV10": 0.98, "RPBE": 0.97}, "reaction_energy_eV": {"HSE06": 1.52, "HISS": 1.69, "r²SCAN": 1.53, "r²SCAN+rVV10": 1.53, "RPBE": 1.26}, "eV over the neutral site alone and H₂ in the gas": {"start": {"HSE06": 0.23, "HISS": 0.18, "r²SCAN": 0.15, "r²SCAN+rVV10": 0.04, "RPBE": 0.55}, "top": {"HSE06": 2.68, "HISS": 2.77, "r²SCAN": 2.64, "r²SCAN+rVV10": 2.55, "RPBE": 2.78}, "end": {"HSE06": 1.75, "HISS": 1.87, "r²SCAN": 1.69, "r²SCAN+rVV10": 1.58, "RPBE": 1.81}}, "agreement_of_the_functionals": {"spread_of_the_barrier": "0.36 eV, or 15% of HSE06's barrier", "all_give_the_reaction_energy_one_sign": true}, "paths": {"HSE06": {"distance_along_it_angstrom": [0.0, 1.29, 2.61, 4.3, 5.75, 6.51, 8.9], "uncorrected_energy_eV": [0.0, 0.13, 1.11, 2.45, 2.0, 1.7, 1.52], "lengths_angstrom": {"In28–O207": [2.22, 2.23, 2.19, 2.06, 2.19, 2.2, 2.8], "In28–H246": [3.42, 3.33, 3.16, 2.95, 2.7, 2.53, 2.0], "In34–O192": [2.35, 2.47, 2.49, 2.53, 2.53, 2.52, 3.13], "In36–O192": [3.03, 2.86, 2.87, 2.9, 2.93, 2.91, 2.35], "Si168–O207": [1.73, 1.74, 1.92, 2.86, 3.08, 2.99, 2.95], "Si168–H246": [2.94, 2.82, 2.29, 1.72, 1.48, 1.47, 1.54], "O207–H247": [2.85, 2.65, 2.07, 1.5, 0.97, 0.98, 0.97], "H246–H247": [0.74, 0.74, 0.74, 0.82, 1.47, 2.11, 2.76]}}, "r²SCAN": {"distance_along_it_angstrom": [0.0, 1.65, 3.38, 5.13, 6.55, 7.93, 9.25], "uncorrected_energy_eV": [0.0, 0.12, 1.14, 2.49, 2.09, 1.65, 1.54], "lengths_angstrom": {"In28–O207": [2.23, 2.23, 2.19, 2.07, 2.22, 2.34, 2.74], "In28–H246": [3.39, 3.37, 3.09, 2.93, 2.64, 2.17, 2.0], "In34–O192": [2.37, 2.79, 2.86, 2.87, 2.84, 2.97, 3.15], "In36–O192": [3.01, 2.53, 2.52, 2.58, 2.63, 2.45, 2.34], "Si168–O207": [1.73, 1.73, 1.95, 2.89, 3.09, 3.0, 2.98], "Si168–H246": [2.95, 2.93, 2.33, 1.72, 1.48, 1.51, 1.54], "O207–H247": [2.85, 2.8, 2.14, 1.52, 0.98, 0.97, 0.98], "H246–H247": [0.74, 0.74, 0.74, 0.82, 1.45, 2.42, 2.76]}}}, "hydrogen's_vibrations_in_r²SCAN": {"moving_atoms_with_all_others_held": ["H246", "H247"], "harmonic_modes_per_cm": {"start": [128, 315, 359, 400, 480, 4452], "top": ["264i", 584, 1028, 1119, 1446, 3208], "end": [688, 922, 1016, 1091, 1885, 3345], "H₂ in the gas": [4437]}, "zero_point_energy_to_add_eV": {"barrier": {"H": 0.078, "D": 0.055}, "top_over_H₂_in_the_gas": {"H": 0.18, "D": 0.13}, "reverse_barrier": {"H": -0.097, "D": -0.068}, "reaction_energy": {"H": 0.174, "D": 0.123}}}, "rates": {"about": "Estimates as (kT/h) exp(−barrier/kT), with any zero-point term above, and with no entropy or tunnelling. They are for atoms that already lie as at that end, so the supply of a reactant isn't in them. A barrier under 0.15 eV has none, nor has a path with no top between its ends, or an end that is held or that lies over a dip. The isotope ratio is from the harmonic partition functions of the modes above. An error of 0.1 eV is a factor of 18 at 125 °C, and of 6 at 400 °C.", "forward at 125 °C": {"log10_per_second": {"HSE06": -19.1, "HISS": -20.9, "r²SCAN": -19.6, "r²SCAN+rVV10": -19.8, "RPBE": -16.3}, "spread_in_decades": 4.6, "rate_over_that_with_D_for_every_moving_H": 1.1}, "forward at 400 °C": {"log10_per_second": {"HSE06": -5.8, "HISS": -6.8, "r²SCAN": -6.1, "r²SCAN+rVV10": -6.2, "RPBE": -4.1}, "spread_in_decades": 2.7, "rate_over_that_with_D_for_every_moving_H": 1.5}, "reverse at 125 °C": {"log10_per_second": {"HSE06": 2.4, "HISS": 2.8, "r²SCAN": 2.1, "r²SCAN+rVV10": 1.7, "RPBE": 1.9}, "spread_in_decades": 1.1, "rate_over_that_with_D_for_every_moving_H": 2.4}, "reverse at 400 °C": {"log10_per_second": {"HSE06": 6.9, "HISS": 7.1, "r²SCAN": 6.8, "r²SCAN+rVV10": 6.5, "RPBE": 6.6}, "spread_in_decades": 0.6, "rate_over_that_with_D_for_every_moving_H": 1.8}}, "electrons_in_HSE06": {"gap of amorphous InGaZnO₄, eV": 2.62, "start": {"iao_charges": {"H246": 0.01, "H247": -0.01, "Si168": 1.8, "O207": -0.86}}, "top": {"iao_charges": {"H246": 0.01, "H247": 0.12, "Si168": 1.76, "O207": -0.9}}, "end": {"iao_charges": {"H246": -0.22, "H247": 0.39, "Si168": 1.64, "O207": -0.83}}}, "ends_in_HSE06": {"start": [{"atom": "H246", "bonds_angstrom": {"H247": 0.74}}, {"atom": "H247", "bonds_angstrom": {"H246": 0.74}}, {"atom": "Si168", "bonds_angstrom": {"O134": 1.576, "O218": 1.599, "O193": 1.603, "O207": 1.729}, "bond_angles_degrees": [103.7, 104.4, 104.7, 112.8, 113.3, 117.3]}, {"atom": "O207", "bonds_angstrom": {"Si153": 1.669, "Si168": 1.729, "In28": 2.223}, "bond_angles_degrees": [112.2, 120.0, 127.5]}], "end": [{"atom": "H246", "bonds_angstrom": {"Si168": 1.54, "In28": 1.996}, "bond_angles_degrees": [123.0]}, {"atom": "H247", "bonds_angstrom": {"O207": 0.973}}, {"atom": "Si168", "bonds_angstrom": {"H246": 1.54, "O134": 1.573, "O193": 1.601, "O218": 1.609}, "bond_angles_degrees": [103.6, 105.4, 107.4, 108.6, 109.5, 121.1]}, {"atom": "O207", "bonds_angstrom": {"H247": 0.973, "Si153": 1.625}, "bond_angles_degrees": [120.4]}]}, "near_atoms_in_HSE06_angstrom": {"start": {"H247": [-1.68, 1.14, 0.87], "H246": [-1.94, 0.65, 0.38], "O207": [0.77, 0.17, -0.21], "Si168": [0.07, -1.41, -0.22], "Si153": [1.54, 0.93, 1.06], "O193": [0.07, -1.84, 1.32], "O182": [0.55, 1.02, 2.3], "In28": [0.35, 1.29, -2.08], "O218": [1.07, -2.28, -1.11], "O134": [-1.45, -1.41, -0.64], "O120": [-0.5, -0.38, -2.89], "O180": [-0.93, 2.73, -1.31], "O116": [-1.68, -0.63, 2.94], "Si143": [-1.06, -2.04, 2.44], "O185": [2.81, 0.07, 1.48], "O195": [1.98, 2.41, 0.59], "In36": [-2.16, -1.69, -2.48], "O241": [2.16, 2.43, -1.94], "O118": [-0.58, 3.7, 1.26], "Si154": [2.52, -2.82, -1.61], "O136": [3.51, -2.68, -0.32], "O204": [-4.28, 1.22, -0.58], "O224": [3.08, -1.96, -2.86], "O95": [-3.61, 2.4, 1.83], "O192": [-0.68, -4.32, -2.57], "Si164": [-4.74, 2.03, 0.74], "O102": [4.85, -1.4, 1.65], "Si156": [4.88, -1.96, 0.14], "O177": [5.2, -0.79, -0.91], "In34": [1.26, -5.15, -3.61]}, "top, those over 0.1 Å from the start": {"H247": [0.0, 0.0, 0.0], "H246": [-0.79, -0.23, 0.05], "O207": [1.34, 0.58, -0.37], "Si168": [-0.22, -1.82, -0.27], "Si153": [1.88, 1.27, 0.98], "O193": [0.02, -2.14, 1.27], "O182": [0.76, 1.07, 2.14], "In28": [0.48, 1.43, -2.04], "O218": [0.99, -2.14, -1.21], "O134": [-1.7, -2.01, -0.67], "O120": [-0.64, -0.27, -2.71], "O180": [-0.88, 2.84, -1.29], "O116": [-1.66, -0.68, 2.8], "Si143": [-1.09, -2.15, 2.45], "O185": [3.2, 0.57, 1.49], "O195": [2.15, 2.84, 0.72], "In36": [-2.24, -1.71, -2.57], "O241": [2.2, 2.77, -1.92], "O136": [3.35, -2.6, -0.32], "O204": [-4.14, 1.14, -0.61], "O95": [-3.48, 2.61, 1.68], "O192": [-0.83, -4.25, -2.59], "Si164": [-4.61, 1.91, 0.75], "O102": [4.67, -1.52, 1.7], "Si156": [4.79, -2.05, 0.19], "O177": [5.31, -0.91, -0.83]}, "end, those over 0.1 Å from the start": {"H247": [2.38, -0.68, -0.13], "H246": [-0.23, 0.18, -0.38], "O207": [2.12, 0.25, -0.19], "Si168": [-0.34, -1.36, -0.41], "Si153": [2.08, 1.19, 1.14], "O193": [-0.03, -1.83, 1.08], "O182": [0.96, 0.76, 2.22], "In28": [0.23, 1.27, -1.99], "O218": [0.79, -1.94, -1.4], "O134": [-1.87, -1.61, -0.69], "O120": [-0.77, -0.29, -2.93], "O180": [-1.03, 2.78, -1.26], "O116": [-1.7, -0.7, 2.81], "Si143": [-1.07, -2.09, 2.29], "O185": [3.5, 1.22, 1.86], "O195": [1.73, 2.65, 0.6], "In36": [-2.24, -1.83, -2.63], "O241": [2.0, 2.5, -1.97], "O118": [-0.65, 3.88, 1.24], "Si154": [2.21, -2.67, -1.77], "O136": [3.11, -2.29, -0.44], "O204": [-4.1, 1.1, -0.68], "O224": [2.88, -2.0, -3.09], "O95": [-3.41, 2.6, 1.64], "O192": [-1.22, -3.94, -2.49], "Si164": [-4.52, 1.83, 0.72], "O102": [4.31, -1.28, 1.6], "Si156": [4.58, -1.95, 0.15], "O177": [5.36, -0.97, -0.86], "In34": [1.38, -5.18, -3.71]}}, "other_routes_in_r²SCAN": ["Its top lies 0.16 eV over the given one's."], "run_times": ["r²SCAN relaxation in our DFT code (245 atoms): 64 s on 16 vCPUs (AMD EPYC).", "r²SCAN single point with a search for lower states in our DFT code, 4 runs (245 to 247 atoms): 119 to 180 s each on 16 vCPUs (AMD EPYC).", "sketches of the reaction's routes from a model of springs, 2 runs: 3 s each on 2 vCPUs (AMD EPYC, Intel Xeon).", "searches for saddles and their ends with a learned potential, and not DFT, 2 runs (247 atoms): 54 to 67 s each on one shared H100.", "r²SCAN single point in our DFT code, 8 runs (247 atoms): 35 to 65 s each on 16 vCPUs (AMD EPYC).", "r²SCAN relaxation of a reaction's end in our DFT code, 18 runs (247 atoms): 79 to 201 s each on 16 vCPUs (AMD EPYC, Intel Xeon).", "r²SCAN elastic band in our DFT code, 6 runs (247 atoms): 1,065 to 1,763 s each on 16 vCPUs (AMD EPYC).", "HSE06 relaxation in our DFT code (245 atoms): 499 s on 16 vCPUs (AMD EPYC).", "HSE06 single point with a search for lower states in our DFT code, 4 runs (245 to 247 atoms): 35 to 43 s each on one H200.", "HSE06 relaxation of a reaction's end in our DFT code (247 atoms): 16 s on one H200.", "HSE06 relaxation of a reaction's end in our DFT code (247 atoms): 18 s on one H100.", "HSE06 elastic band in our DFT code (247 atoms): 197 s on one H200.", "HISS single point with a search for lower states in our DFT code, 2 runs (245 to 247 atoms): 50 to 61 s each on one H200.", "HISS single point with a search for lower states in our DFT code, 2 runs (247 atoms): 52 to 71 s each on one H100.", "RPBE single point with a search for lower states in our DFT code, 4 runs (245 to 247 atoms): 80 to 96 s each on 16 vCPUs (AMD EPYC).", "r²SCAN+rVV10 single point with a search for lower states in our DFT code, 4 runs (245 to 247 atoms): 101 to 137 s each on 16 vCPUs (AMD EPYC).", "r²SCAN displacements of hydrogen in our DFT code, 3 runs (247 atoms): 253 to 347 s each on 16 vCPUs (AMD EPYC).", "search of the reaction's routes with the learned potential PET-MAD (247 atoms): 718 s on 16 vCPUs (AMD EPYC)."]}